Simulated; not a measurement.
{"formula": "NbO2F", "space_group": "Cc", "property": "surface energy and band edges", "of": {"face": "(1 1 0)", "terminations": ["half a plane of O, with F at 0.24 Å and Nb at 1.55 Å beneath it as cut", "F, with half a plane of O at 0.46 Å and Nb at 1.44 Å beneath it as cut"]}, "method": {"name": "r²SCAN on a slab, with HSE06 for the band edges that are marked so", "program": "dft", "known_error": "We haven't tested such a face's values against measurement."}, "notes": ["The cut isn't flat, but goes round some atoms.", "The slab's two sides differ, so its energy and stress are their means, and any pair of numbers is in the order of the terminations.", "The slab is bare and stoichiometric. A learned potential (PET-OMat) chose its cut and starting positions, from which r²SCAN relaxed it, with its middle held. A reconstruction may have been missed.", "The remaining notes are on the crystal's structure and ground state.", "The gap in r²SCAN is typically 20 to 30% too narrow, by our tests."], "caution": "Some of these results are doubtful; see the notes after them.", "values": {"mean_surface_energy_J_per_m2": 0.84, "ionisation_energy_eV": null, "electron_affinity_eV": null, "mean_tensile_surface_stress_averaged_over_directions_N_per_m": -0.7, "outer_atoms_move_out_from_slab_middle_A": [{"O": -0.1}, {"F": {"least": -0.47, "greatest": 0.14}}]}, "structure": {"cell": {"a": 9.389, "b": 5.545, "c": 5.595, "beta": 125.55}, "sites": [["Nb", "4a", 0, 0.2183, 0], ["O", "4a", 0.0391, 0.0274, 0.7668], ["O", "4a", 0.2614, 0.3016, 0.2713], ["F", "4a", 0.4859, 0.0246, 0.7671]], "relaxed_in": "r²SCAN", "starting_structure": "a calculated one from the Materials Project", "slab": {"atoms": 80, "thickness_A": 22.4, "surface_cell": {"a": 5.52, "b": 9.57, "gamma": 88.3}}}, "ground_state": {"method": "r²SCAN", "program": "dft", "energy_above_hull_meV_per_atom": 37, "magnetic_order": "none"}, "notes_on_the_results": {"notes": ["Once relaxed, the slab seems to have an electric field inside, which tilts its levels from one face to the other. So its levels are unreliable, and aren't given as values.", "Relaxing moves O atoms by up to 1.7 Å, so the values are of a face that has rearranged, and may no longer end as it was cut.", "The slab has a gap of at most 0.2 eV, because its faces have states of their own or charge passes between them. Moments or a larger reconstruction could widen the gap and lower the energy.", "The surface stress isn't converged with thickness: a thinner slab gives -1.0 N/m.", "The cut breaks 7.6 Nb–F (2.12 Å) and 3.8 Nb–O (1.83 to 2.05 Å) bonds per nm², for the two new faces together.", "Another cut of this face, which the learned potential puts about as low or lower, wasn't calculated to the end or failed a check.", "The remaining notes are on the crystal's structure and ground state.", "The crystal lies 37 meV per atom above another structure of this formula, one from our own calculations in space group P3_121."]}, "run_times": {"this_property": ["The learned potential PET-OMat, first guess at the structure, which DFT may not use (8 atoms): 10 s on 4 vCPUs (AMD EPYC).", "The learned potential PET-OMat, screening and relaxations of candidate slabs, 4 runs (at most 128 atoms): from 86 s (1 face) to 5.7 min (12 faces) on 16 vCPUs, summing to 12 min.", "r²SCAN single point, 19 runs: from 15 s (48 atoms, 6 k-points, cell with vacuum) to 5.0 min (80 atoms, 60 k-points, cell with vacuum) on 16 vCPUs (AMD EPYC), summing to 34 min.", "r²SCAN single point, 3 runs: from 7 s (8 atoms, 96 k-points) to 37 s (16 atoms, 144 k-points) on 4 vCPUs (AMD EPYC), summing to 67 s.", "r²SCAN single point (16 atoms, 72 k-points): 3 s on one H100 GPU.", "r²SCAN single point (16 atoms, 56 k-points): 9 s on 4 vCPUs (AMD EPYC 9R45).", "r²SCAN single point (48 atoms, 8 k-points, cell with vacuum): 15 s on 16 vCPUs (AMD EPYC).", "r²SCAN relaxation in a fixed cell, 4 runs (cell with vacuum): from 51 s (48 atoms, 6 k-points, 10 steps) to 3.7 min (80 atoms, 12 k-points, 14 steps) on 16 vCPUs (AMD EPYC), summing to 8.8 min.", "r²SCAN single point with band energies, 2 runs (80 atoms, bands at 22 k-points, cell with vacuum): 90 s (8 k-points) and 4.2 min (60 k-points) on 16 vCPUs (AMD EPYC).", "r²SCAN single point with band energies, 2 runs (8 atoms, bands at 1 k-point): 6 s (75 k-points) and 7 s (4×4×4 k-mesh) on 4 vCPUs (AMD EPYC).", "HSE06 single point with band energies (8 atoms, 75 k-points, bands at 4 k-points): 20 s on 16 vCPUs (Intel Xeon).", "HSE06 single point, 2 runs (48 atoms, cell with vacuum): 1.7 min (6 k-points) and 2.5 min (12 k-points) on 16 vCPUs (AMD EPYC).", "r²SCAN relaxation in a fixed cell (48 atoms, 6 k-points, cell with vacuum, 14 steps): 49 s on 16 vCPUs (AMD EPYC).", "Together these used 18 vCPU-hours and 3 s of an H100.", "These runs were for 5 cuts of its faces together."]}}